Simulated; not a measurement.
{"formula": "BaZn2(AsO4)2", "space_group": "P2_1/c", "property": "point defect", "of": {"defect": "interstitial H"}, "method": {"name": "HSE06 supercell at one k-point, with the atoms held where r²SCAN left them after a search in PBEsol, and corrected for its size", "program": "VASP 6.6.1, with our DFT code for the band gap and the permittivities, and pydefect 0.10.1 for the correction"}, "notes": ["Charges from +1 to −1 were calculated, in a supercell of 104 atoms whose images lie 12.7 Å apart. There, at one mean-value k-point, away from Γ, VASP relaxed eleven defect structures with PBEsol, and then, with r²SCAN, the best at each charge that the defect held. A relaxation stops, often at its first step in the second functional, once it is predicted to gain under 4 meV more in the first or 8 meV in the second, and that gain is counted. One that runs out of steps may have up to 50 meV left. The size correction (after Kumagai and Oba) uses a static permittivity of 7.2 to 7.5 by axis.", "Only its likeliest places were calculated, so a lower one may have been missed. Only the nearest neighbours are listed, so longer bonds may be left out.", "The remaining notes are on the crystal's structure and ground state.", "The gap in r²SCAN is typically 20 to 30% too narrow, by our tests."], "caution": "Some of these results are doubtful; see the notes after them.", "values": {"host_band_gap_eV": 5.2, "stable_charges": [1, -1], "transition_levels": [{"charges": "+1/-1", "above_valence_band_eV": 3.87, "below_conduction_band_eV": 1.32}]}, "structure": {"cell": {"a": 8.831, "b": 10.027, "c": 9.405, "beta": 91.41}, "sites": [["Ba", "4e", 0.2491, 0.0855, 0.1097], ["Zn", "4e", 0.0804, 0.6857, 0.0568], ["Zn", "4e", 0.4291, 0.0758, 0.7194], ["As", "4e", 0.0598, 0.0861, 0.7431], ["As", "4e", 0.4476, 0.7007, 0.067], ["O", "4e", 0.0093, 0.0638, 0.3076], ["O", "4e", 0.06, 0.1958, 0.6081], ["O", "4e", 0.0547, 0.6308, 0.6226], ["O", "4e", 0.2364, 0.08, 0.8174], ["O", "4e", 0.282, 0.6424, 0.0018], ["O", "4e", 0.4195, 0.1942, 0.5594], ["O", "4e", 0.4383, 0.6381, 0.6206], ["O", "4e", 0.4903, 0.1032, 0.2959]], "relaxed_in": "r²SCAN", "starting_structure": "a measured one from the Crystallography Open Database"}, "ground_state": {"method": "r²SCAN", "program": "our DFT code", "energy_above_hull_meV_per_atom": 0, "magnetic_order": "none"}, "notes_on_the_results": {"notes": ["VASP then ran HSE06 on four of the defect's structures and on the perfect cell, with the atoms held. Those are the states that were stable in r²SCAN or might become so, and the hybrid hasn't tested any other charge. The valence-band top is the perfect cell's highest level, moved by r²SCAN's step from its k-point to the true top, and the gap of 5.2 eV is HSE06's by our DFT code.", "As the Fermi level rises through the gap, the defect's charge goes from +1 to −1. (+1/−1) lies 3.87 eV above the valence-band top and 1.32 eV below the conduction-band bottom. It takes more than one electron at once (negative U), and there the charge 0 lies 0.46 eV higher.", "Counting from the valence-band top, the study from r²SCAN's energies, in the same gap, has (+1/−1) at 3.73 eV.", "At a charge of +1, it has 1 O at 1.00 Å. At a charge of −1, it has 1 O at 0.97 Å, and one O atom has moved 1.3 Å off its site.", "In r²SCAN the lowest state at a charge of −1 came from the proton's own structure, and lies 0.85 eV below the best from the other starting structures. From +1 to that state the H stays bonded to O, and one As–O bond lengthens from 1.83 to 2.58 Å.", "HSE06 often makes so wide a gap too narrow, by a few tenths of an eV or, in the widest, by over 2 eV, so levels may lie further from one edge or both than is given, and one just inside the true gap may be missed."], "on_the_method": {"known_error": "This sort of defect wasn't checked systematically, but donors' levels deeper than 0.1 eV were 0.3 eV from measured ones on average, and anion vacancies' 0.5 eV."}}, "run_times": {"this_property": ["Our DFT code, r²SCAN single point (52 atoms, 16 k-points): 13 s on 16 vCPUs (AMD EPYC).", "Our DFT code, HSE06 single point (52 atoms, 8 k-points): 4.2 min on 32 vCPUs (AMD EPYC).", "Our DFT code, r²SCAN single point with band energies (52 atoms, 24 k-points, bands at 4 k-points): 19 s on 16 vCPUs (AMD EPYC).", "Our DFT code, r²SCAN DFPT Γ-point phonons, permittivity and Born charges with their ground state (52 atoms, 16 k-points, further k-points of its own for the field's response): 4.8 min on 16 vCPUs (AMD EPYC).", "pydefect, finite-size charge corrections, 15 runs: 2 to 3 s each on 4 vCPUs (AMD EPYC), summing to 34 s.", "Its runs, timed or not, include those on the perfect crystal, and the semilocal search for the defect's structures."]}}